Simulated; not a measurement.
{"formula": "NiSO4", "space_group": "Pmn2_1", "property": "altermagnetism and spin splitting", "method": {"name": "r²SCAN+U (U = 2.4 eV on Ni)", "program": "dft", "known_error": "Its classing of a given order agreed with a second analysis for all 137 antiferromagnets in our tests, so it is as sure as the calculated order and structure."}, "notes": ["These values belong to the calculated collinear order, which may well not be the real one, and another order would have others.", "In the calculated order, spins are opposed in all of the Ni–Ni pairs at 3.73 Å and in none at 4.63 Å. The real crystal's pattern can be another.", "The remaining notes are on the crystal's structure and ground state.", "In our tests on oxides of divalent Mn or Ni, the gap in r²SCAN with a U was mostly too narrow, by up to 1.8 eV.", "r²SCAN+U can choose the wrong magnetic order, or give one to a crystal that really has none."], "structure": {"cell": {"a": 5.761, "b": 4.707, "c": 4.63}, "sites": [["Ni", "2a", 0, 0.0564, 0], ["S", "2a", 0, 0.6605, 0.4206], ["O", "2a", 0, 0.3658, 0.3295], ["O", "2a", 0, 0.6925, 0.734], ["O", "4b", 0.204, 0.8164, 0.2895]], "relaxed_in": "r²SCAN+U (U = 2.4 eV on Ni)", "starting_structure": "a calculated one from the Open Quantum Materials Database"}, "values": {"is_altermagnet": false, "largest_spin_moment_within_a_sphere_μB": 1.74, "best_other_order_less_best_altermagnet_meV_per_magnetic_atom": -3.6}, "measured": ["Measured on NiSO4 (orthorhombic, Cmcm): ordered moment 2.1 μB (for Ni, 4.2 K).", "Measured on NiSO4 (CrVO4 type, Cmcm): ordered moment 2.1 μB (for Ni, neutron diffraction)."], "ground_state": {"method": "r²SCAN+U", "program": "dft", "energy_above_hull_meV_per_atom": 49, "magnetic_order": "antiferromagnetic"}, "notes_on_the_results": {"notes": ["It isn't an altermagnet, since a translation takes one spin's atoms to the other's, which makes the two spins' bands the same at every k-point. Of the orders that were searched, the best altermagnet lies 3.6 meV per Ni higher. That compares the best order of each sort on the structure and k-points of the search's rougher runs, and so leaves out what each gains by relaxing.", "The remaining notes are on the crystal's structure and ground state.", "The crystal lies 49 meV per atom above another structure of this formula, a measured one (COD 2310561) in space group Cmcm."]}}